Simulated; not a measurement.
{"material": "amorphous La₁O₁.₀₉N₀.₂₇ on monolayer WS₂", "family": "amorphous insulators on monolayer channels", "design": {"channel": "WS2", "host": "La", "guest": null, "share": 0.1, "nitrogen": 0.2}, "what": "one periodic stack of amorphous La₁O₁.₀₉N₀.₂₇ and monolayer WS₂, with two interfaces", "formula": "La42W12H8N12O49S24", "method": "A stack is periodic, with one perfect trigonal prismatic sheet of 12 formula units between the two faces of a film of the insulator. The film was melted and quenched alone by the learned potential PET-MAD, with every mass set to 25 u, and four hydrogens on each face, which extra anions balance (two H₂O in an oxide). Restraints kept it within 21 Å, the anions apart, and each hydrogen on an anion near its face. That potential, with D3's dispersion, laid the sheet on the film and set the stack's height. Then r²SCAN+rVV10 relaxed its atoms for up to about eight steps at Γ, and r²SCAN at one other k-point lined up the sheet and the film's middle by the potentials at their atoms. The insulator's edges are medians over 6 cells of the glass alone, which PET-MAD quenched and r²SCAN relaxed. They are from PBE0 with 1/ε∞ of exact exchange, in one snapshot of PET-MAD's zero-point and 300 K vibrations. The sheet is cut from the 2H crystal, as r²SCAN+rVV10 relaxes that. Its edges are the free sheet's in HSE06, each moved as spin–orbit coupling moves r²SCAN's. The code is our DFT code, but for the crystal, the spin–orbit shifts and the glass's ε∞, which are VASP's.", "check_against_measurements": {"summary": "This method failed its check, against 20 barriers for holes by photoemission on MoS₂ and WS₂ of one or more layers. A change of insulator was 1.31 eV off (root mean square), where 0.5 was allowed and predicting no change gives 1.28. The values were 1.0 eV off, and the worst, one each of TiO₂ and ZnO, 2.5 eV. Three changes of channel on silica were 0.95 eV off, against 0.57. Six conduction edges by internal photoemission were from 0.4 eV too low to 1.4 eV too high. These figures are from before hydrogen was tethered to the anions in the melt. The channel's gap, which the barrier for electrons subtracts, is unchecked, as are the density, the permittivity and the bonds.", "properties": {}}, "caveats": ["The barriers rest on the dipoles of the film's faces, which the potential and the assumed amount of hydrogen set, and the standard errors leave that out. The potential feels no long-range field, and nothing keeps a film unpolarised. So a stack's barriers are for the film's middle, between faces whose own can differ by 2 eV. An insulator that is grown on a sheet may meet it quite differently, and its screening of the sheet's gap isn't included.", "A stack has a gap if r²SCAN gives it over 0.3 eV at its one k-point. The others are averaged in, and the mean is unsound if they are the majority.", "By our own rule, a cell is partly crystallised if its cations' strongest Bragg peak is over half a perfect crystal's. Glassy ones have 0.15 to 0.4 of it, and some lie between.", "The hybrid's gaps of these glasses can miss those of real films by about 2 eV either way. Silica's is 9.9 eV against a measured 8.9 (Afanas'ev and Stesmans, 2000).", "The quick quench leaves defects in some films, such as molecules of water, or silicon with under four anions."], "this_stack": {"electron_barrier_ev": null, "hole_barrier_ev": null, "r2scan_gap_at_one_k_point_ev": 0.207}, "mean_of_all_stacks": {"electron_barrier_ev": null, "hole_barrier_ev": null, "percent_with_a_gap": 0.0}, "partly_crystallised": false, "strongest_bragg_peak_of_the_cations": 0.239, "closest_pair_across_without_hydrogen": {"atoms": "S–O", "angstrom": 3.01}, "hydrogens_on_no_anion": 0, "quench_ps": 15.9, "structure_from_learned_potential": {"lattice_angstrom": [[10.97, 0.0, 0.0], [-5.485, 9.5, 0.0], [0.0, 0.0, 25.193]], "sites_fractional": [["W", 0.1393, 0.6916, 0.0592], ["S", 0.8059, 0.3561, 0.9964], ["S", 0.8057, 0.3575, 0.1219], ["W", 0.3055, 0.0233, 0.0603], ["S", 0.9728, 0.691, 0.9967], ["S", 0.9689, 0.6898, 0.1195], ["W", 0.1393, 0.1904, 0.0603], ["S", 0.8044, 0.8567, 0.9976], ["S", 0.8052, 0.857, 0.1223], ["W", 0.306, 0.5239, 0.0598], ["S", 0.9737, 0.1913, 0.9978], ["S", 0.9729, 0.1911, 0.1223], ["W", 0.471, 0.8553, 0.0597], ["S", 0.1393, 0.5246, 0.9978], ["S", 0.1379, 0.525, 0.1208], ["W", 0.4724, 0.3565, 0.06], ["S", 0.1397, 0.0254, 0.9972], ["S", 0.1386, 0.0226, 0.1225], ["W", 0.6389, 0.6906, 0.0597], ["S", 0.3059, 0.357, 0.9979], ["S", 0.3072, 0.3574, 0.1221], ["W", 0.8075, 0.0242, 0.0599], ["S", 0.4724, 0.6891, 0.9975], ["S", 0.4724, 0.6901, 0.1219], ["W", 0.6399, 0.1919, 0.0595], ["S", 0.3056, 0.8581, 0.9977], ["S", 0.3055, 0.8567, 0.1219], ["W", 0.8053, 0.5218, 0.0585], ["S", 0.4717, 0.1902, 0.9981], ["S", 0.4726, 0.19, 0.1221], ["W", 0.972, 0.8582, 0.0593], ["S", 0.6391, 0.5242, 0.9979], ["S", 0.6403, 0.5236, 0.1207], ["W", 0.9716, 0.3568, 0.0595], ["S", 0.6396, 0.0237, 0.9983], ["S", 0.6385, 0.0235, 0.1205], ["N", 0.5558, 0.1304, 0.8615], ["O", 0.4481, 0.8171, 0.5768], ["O", 0.5092, 0.1424, 0.5979], ["O", 0.9415, 0.3321, 0.4468], ["O", 0.6177, 0.6314, 0.2359], ["La", 0.8929, 0.6969, 0.6379], ["O", 0.6596, 0.6211, 0.4335], ["O", 0.1706, 0.163, 0.5472], ["La", 0.109, 0.8335, 0.7553], ["O", 0.7255, 0.8628, 0.3728], ["La", 0.181, 0.654, 0.5801], ["La", 0.4441, 0.2968, 0.5478], ["O", 0.6551, 0.3763, 0.4948], ["N", 0.6506, 0.7234, 0.856], ["O", 0.8671, 0.3377, 0.808], ["La", 0.5545, 0.3756, 0.4069], ["La", 0.3172, 0.3193, 0.7483], ["La", 0.6125, 0.1981, 0.2792], ["N", 0.714, 0.21, 0.6953], ["N", 0.7858, 0.7942, 0.5691], ["O", 0.2723, 0.549, 0.6488], ["O", 0.4686, 0.7075, 0.3175], ["La", 0.6579, 0.9324, 0.8764], ["O", 0.8906, 0.8134, 0.2825], ["N", 0.1557, 0.8862, 0.8478], ["O", 0.0476, 0.9438, 0.6759], ["La", 0.0205, 0.2411, 0.8391], ["O", 0.7227, 0.0901, 0.5263], ["La", 0.4979, 0.6862, 0.4056], ["O", 0.2312, 0.8951, 0.5503], ["O", 0.0524, 0.6808, 0.3299], ["La", 0.2459, 0.6755, 0.287], ["O", 0.9768, 0.724, 0.4539], ["La", 0.4724, 0.9883, 0.5145], ["O", 0.6845, 0.9576, 0.784], ["O", 0.8772, 0.5942, 0.8692], ["La", 0.5369, 0.664, 0.5991], ["O", 0.5934, 0.3621, 0.2357], ["O", 0.35, 0.4201, 0.4094], ["O", 0.0658, 0.2564, 0.7389], ["N", 0.4147, 0.5525, 0.772], ["La", 0.267, 0.9967, 0.6373], ["La", 0.1415, 0.9483, 0.2729], ["N", 0.1712, 0.1869, 0.2724], ["La", 0.6962, 0.8506, 0.2822], ["La", 0.6019, 0.3413, 0.6727], ["O", 0.5024, 0.3781, 0.889], ["La", 0.3891, 0.0147, 0.3798], ["O", 0.3424, 0.2539, 0.655], ["O", 0.1235, 0.4558, 0.3287], ["La", 0.7814, 0.6232, 0.5105], ["La", 0.6507, 0.0349, 0.6309], ["La", 0.4027, 0.5358, 0.8667], ["O", 0.4802, 0.8895, 0.4319], ["O", 0.2397, 0.2376, 0.8331], ["O", 0.3599, 0.9479, 0.2903], ["O", 0.8136, 0.5375, 0.709], ["La", 0.8223, 0.5713, 0.2536], ["La", 0.9367, 0.4586, 0.3673], ["N", 0.3712, 0.1226, 0.4621], ["O", 0.9071, 0.8484, 0.7775], ["La", 0.9127, 0.8241, 0.8724], ["O", 0.0048, 0.093, 0.4517], ["La", 0.3171, 0.1069, 0.8791], ["N", 0.1272, 0.6275, 0.7691], ["La", 0.4056, 0.3831, 0.262], ["La", 0.569, 0.0861, 0.7671], ["La", 0.698, 0.4005, 0.8345], ["O", 0.6175, 0.8212, 0.6788], ["La", 0.6586, 0.7274, 0.7642], ["La", 0.1015, 0.6196, 0.8613], ["O", 0.5225, 0.2938, 0.7639], ["O", 0.8517, 0.3765, 0.2783], ["O", 0.7438, 0.0755, 0.2405], ["O", 0.3858, 0.4704, 0.5398], ["O", 0.7485, 0.5231, 0.344], ["La", 0.1385, 0.9713, 0.481], ["La", 0.0074, 0.2781, 0.2598], ["La", 0.1581, 0.3108, 0.6206], ["O", 0.4247, 0.2444, 0.3337], ["La", 0.8854, 0.7598, 0.3774], ["O", 0.8992, 0.0337, 0.883], ["La", 0.8515, 0.3435, 0.5293], ["O", 0.1306, 0.739, 0.655], ["O", 0.247, 0.4865, 0.2311], ["La", 0.7868, 0.0898, 0.4111], ["O", 0.6462, 0.1862, 0.3722], ["La", 0.9033, 0.0289, 0.7116], ["La", 0.8994, 0.0272, 0.5468], ["La", 0.9455, 0.4143, 0.7246], ["O", 0.6287, 0.5009, 0.6053], ["O", 0.3636, 0.9443, 0.7169], ["N", 0.3812, 0.7635, 0.8776], ["O", 0.0909, 0.7185, 0.226], ["O", 0.1404, 0.9769, 0.369], ["O", 0.1585, 0.4449, 0.8783], ["La", 0.1738, 0.3464, 0.4827], ["La", 0.1599, 0.2002, 0.3652], ["O", 0.9264, 0.1574, 0.3395], ["N", 0.9056, 0.1269, 0.6291], ["La", 0.3316, 0.6943, 0.7199], ["O", 0.9283, 0.5721, 0.571], ["N", 0.0825, 0.4074, 0.5526], ["H", 0.721, 0.0625, 0.203], ["H", 0.6132, 0.6326, 0.1977], ["H", 0.116, 0.7291, 0.189], ["H", 0.2605, 0.5063, 0.1936], ["H", 0.5488, 0.4144, 0.9229], ["H", 0.5908, 0.1518, 0.9001], ["H", 0.3712, 0.8392, 0.8574], ["H", 0.3717, 0.7866, 0.9161]]}, "structure_after_r2scan": {"lattice_angstrom": [[10.97, 0.0, 0.0], [-5.485, 9.5, 0.0], [0.0, 0.0, 25.193]], "sites_fractional": [["W", 0.1067, 0.6975, 0.0567], ["S", 0.7723, 0.3635, 0.9934], ["S", 0.7729, 0.3635, 0.1189], ["W", 0.2719, 0.0293, 0.0562], ["S", 0.9401, 0.6973, 0.9941], ["S", 0.9381, 0.6972, 0.1185], ["W", 0.1057, 0.1956, 0.0555], ["S", 0.7705, 0.862, 0.9945], ["S", 0.7738, 0.8643, 0.1197], ["W", 0.2722, 0.5291, 0.0564], ["S", 0.9388, 0.1975, 0.9937], ["S", 0.941, 0.198, 0.1183], ["W", 0.4381, 0.8622, 0.0568], ["S", 0.1065, 0.5314, 0.9941], ["S", 0.1054, 0.5294, 0.1186], ["W", 0.4389, 0.3622, 0.0561], ["S", 0.1061, 0.0295, 0.993], ["S", 0.1058, 0.0301, 0.1187], ["W", 0.6066, 0.6971, 0.0576], ["S", 0.2733, 0.3635, 0.9932], ["S", 0.272, 0.3602, 0.1179], ["W", 0.7736, 0.0302, 0.0567], ["S", 0.4407, 0.6954, 0.9949], ["S", 0.4385, 0.6962, 0.1195], ["W", 0.6061, 0.1977, 0.0564], ["S", 0.2724, 0.8628, 0.9938], ["S", 0.2731, 0.8646, 0.119], ["W", 0.7724, 0.5293, 0.0563], ["S", 0.4391, 0.1959, 0.9938], ["S", 0.4384, 0.1957, 0.1187], ["W", 0.9391, 0.8645, 0.0562], ["S", 0.6063, 0.5324, 0.9951], ["S", 0.6054, 0.5278, 0.1185], ["W", 0.9392, 0.3644, 0.0561], ["S", 0.6057, 0.0296, 0.9947], ["S", 0.6052, 0.0303, 0.1184], ["N", 0.6019, 0.1463, 0.8611], ["O", 0.4473, 0.8163, 0.59], ["O", 0.529, 0.1538, 0.6002], ["O", 0.9436, 0.3273, 0.4479], ["O", 0.628, 0.6264, 0.2396], ["La", 0.8855, 0.6944, 0.6434], ["O", 0.6781, 0.5956, 0.4303], ["O", 0.191, 0.1801, 0.5467], ["La", 0.1269, 0.847, 0.7531], ["O", 0.7459, 0.8497, 0.3791], ["La", 0.1758, 0.6544, 0.5847], ["La", 0.4638, 0.3098, 0.5509], ["O", 0.671, 0.3715, 0.499], ["N", 0.6655, 0.7226, 0.8579], ["O", 0.9236, 0.3836, 0.8131], ["La", 0.5651, 0.3471, 0.4082], ["La", 0.3096, 0.3206, 0.7468], ["La", 0.611, 0.1778, 0.2786], ["N", 0.7223, 0.2227, 0.7062], ["N", 0.7892, 0.7915, 0.574], ["O", 0.2169, 0.5223, 0.6619], ["O", 0.4819, 0.7017, 0.3237], ["La", 0.6699, 0.9338, 0.8773], ["O", 0.9037, 0.7946, 0.286], ["N", 0.1836, 0.9061, 0.8451], ["O", 0.0509, 0.9564, 0.6743], ["La", 0.0279, 0.2456, 0.8453], ["O", 0.7342, 0.0763, 0.5197], ["La", 0.5159, 0.6673, 0.4115], ["O", 0.2433, 0.9019, 0.5518], ["O", 0.0921, 0.6612, 0.3468], ["La", 0.26, 0.6586, 0.291], ["O", 0.9848, 0.7639, 0.4655], ["La", 0.4818, 0.9804, 0.5166], ["O", 0.7124, 0.967, 0.788], ["O", 0.8869, 0.6001, 0.87], ["La", 0.5509, 0.6703, 0.5999], ["O", 0.5919, 0.3467, 0.2312], ["O", 0.3621, 0.4038, 0.4086], ["O", 0.0625, 0.2545, 0.7448], ["N", 0.4284, 0.5553, 0.7713], ["La", 0.2718, 0.0032, 0.6353], ["La", 0.1558, 0.9425, 0.2729], ["N", 0.1758, 0.1716, 0.2664], ["La", 0.7155, 0.8462, 0.2898], ["La", 0.5977, 0.3389, 0.6808], ["O", 0.5389, 0.396, 0.8858], ["La", 0.3886, 0.9794, 0.3814], ["O", 0.3494, 0.2586, 0.6554], ["O", 0.1423, 0.422, 0.324], ["La", 0.787, 0.6195, 0.5131], ["La", 0.6472, 0.039, 0.6385], ["La", 0.4104, 0.534, 0.865], ["O", 0.4845, 0.8662, 0.4374], ["O", 0.2562, 0.2696, 0.8364], ["O", 0.3749, 0.9408, 0.2879], ["O", 0.7745, 0.544, 0.7277], ["La", 0.8219, 0.5518, 0.2529], ["La", 0.9434, 0.4179, 0.3616], ["N", 0.3982, 0.1099, 0.4589], ["O", 0.9276, 0.8618, 0.7803], ["La", 0.9378, 0.8366, 0.8721], ["O", 0.0281, 0.1117, 0.4495], ["La", 0.3629, 0.1415, 0.8632], ["N", 0.1477, 0.6438, 0.7661], ["La", 0.4147, 0.3749, 0.2659], ["La", 0.5716, 0.0729, 0.7701], ["La", 0.7279, 0.4184, 0.822], ["O", 0.6332, 0.8272, 0.6845], ["La", 0.6775, 0.7189, 0.7654], ["La", 0.1085, 0.615, 0.8567], ["O", 0.4797, 0.2474, 0.774], ["O", 0.863, 0.3599, 0.2695], ["O", 0.7441, 0.0507, 0.2377], ["O", 0.4276, 0.4976, 0.5323], ["O", 0.7728, 0.4998, 0.342], ["La", 0.1607, 0.9932, 0.4814], ["La", 0.0134, 0.2598, 0.2531], ["La", 0.1534, 0.3067, 0.6213], ["O", 0.4388, 0.2345, 0.3296], ["La", 0.9066, 0.7393, 0.3795], ["O", 0.9115, 0.0369, 0.8921], ["La", 0.8564, 0.3319, 0.5336], ["O", 0.1176, 0.7438, 0.6571], ["O", 0.2569, 0.4842, 0.2261], ["La", 0.7934, 0.075, 0.4156], ["O", 0.6494, 0.1614, 0.3695], ["La", 0.9017, 0.0282, 0.7126], ["La", 0.907, 0.0239, 0.5503], ["La", 0.9793, 0.4197, 0.7236], ["O", 0.6335, 0.4988, 0.6122], ["O", 0.386, 0.9481, 0.708], ["N", 0.3911, 0.7682, 0.8742], ["O", 0.0893, 0.6981, 0.2295], ["O", 0.1504, 0.9697, 0.3665], ["O", 0.1672, 0.449, 0.8875], ["La", 0.1852, 0.3557, 0.4817], ["La", 0.1633, 0.1978, 0.3627], ["O", 0.9236, 0.1489, 0.3374], ["N", 0.9025, 0.1355, 0.6281], ["La", 0.3506, 0.7018, 0.7177], ["O", 0.9261, 0.5665, 0.5762], ["N", 0.0977, 0.4152, 0.5528], ["H", 0.7143, 0.0301, 0.2012], ["H", 0.6141, 0.6277, 0.2019], ["H", 0.1127, 0.6956, 0.1929], ["H", 0.2855, 0.5194, 0.1906], ["H", 0.6077, 0.4668, 0.9093], ["H", 0.6276, 0.1824, 0.8994], ["H", 0.3707, 0.8415, 0.8574], ["H", 0.3721, 0.7771, 0.9134]]}, "definitions": "The barrier for holes is the channel's valence edge less the insulator's, and that for electrons is the insulator's conduction edge less the channel's. By our own rule, the glass's valence edge passes over one filled level for every 20 anions, which in oxides usually puts it 0.2 to 0.7 eV under the highest, and with nitrogen can put it further. Its conduction edge passes over up to as many empty levels that are spread over fewer than ten atoms.", "notes_on_the_results": {"why_null": "Most of this design's stacks have no gap, so charge can cross their interfaces and pin the line-up. The mean barriers are left null, as are those of each stack with no gap."}, "run_times": ["r²SCAN and HSE06 on the channel in our DFT code, 2 runs (3 to 12 atoms): 22 to 28 s each on 16 vCPUs (AMD EPYC, Intel Xeon).", "melt, quench and vibrations of the glass with PET-MAD, 6 runs (92 atoms): 1,346 to 2,414 s each on 4 vCPUs (AMD EPYC).", "r²SCAN relaxation of the glass in our DFT code, 6 runs (92 atoms): 142 to 926 s each on 16 vCPUs (AMD EPYC, Intel Xeon).", "levels of the glass in our DFT code, once with HSE06 and twice with dielectric-dependent PBE0, 6 runs (92 atoms): 283 to 610 s each on 16 vCPUs (AMD EPYC, Intel Xeon).", "melt and quench of the film with PET-MAD, 16 runs (111 atoms): 1,214 to 1,826 s each on 4 vCPUs (AMD EPYC).", "relaxation of the sheet on the film with PET-MAD and D3, 16 runs (147 atoms): 269 to 504 s each on 4 vCPUs (AMD EPYC).", "r²SCAN+rVV10 relaxation of the stack in our DFT code, 16 runs (147 atoms): 82 to 388 s each on 16 vCPUs (AMD EPYC, Intel Xeon)."]}